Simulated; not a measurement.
{"formula": "BaW2TeO9", "space_group": "P2_1", "property": "point defect", "of": {"defect": "N on O's site", "site": ["O", "2a", 0.2074, 0.6779, 0.0564]}, "method": {"name": "r²SCAN supercell at one k-point, searched from several starting structures in PBEsol, corrected for its size, and set against HSE06's band edges", "program": "VASP 6.6.1, with our DFT code for the band edges and the permittivity, and pydefect 0.10.1 for the correction", "known_error": "Twenty-four acceptors' levels were 0.26 eV from measured ones on average, and mostly too deep; formation energies were 0.5 eV off for Schottky and Frenkel pairs, nearly all in halides, and a like calculation of neutral oxygen vacancies was 0.8 eV off."}, "notes": ["Only the nearest neighbours are listed, so longer bonds may be left out. In such a compound of W, HSE06's gap may be too wide as well as too narrow, and the levels' depths err with it. The edges' error also passes into the formation energies of charged states, and of those with a shallow or localised carrier.", "The remaining notes are on the crystal's structure and ground state.", "A real form can lie above another if it is made at high pressure or temperature. DFT can also misrank two forms, as r²SCAN puts rutile above anatase, and hcp Co above bcc.", "In a wide-gap oxide of Ti, V, Nb, Ta, Mo or W, the gap in r²SCAN is typically 0 to 15% below the measured edge of absorption, by our tests."], "caution": "Some of these results are doubtful; see the notes after them.", "values": {"host_band_gap_eV": 4.61, "stable_charges": null, "transition_levels": [{"charges": "+3/+1", "above_valence_band_eV": null, "below_conduction_band_eV": null}, {"charges": "+1/0", "above_valence_band_eV": null, "below_conduction_band_eV": null}, {"charges": "0/-1", "above_valence_band_eV": 1.77, "below_conduction_band_eV": 2.84}], "formation_energy_with_fermi_level_at_valence_band_top_eV": {"+3": -1.32, "+2": 1.31, "+1": null, "0": 3.96, "-1": 5.73}, "formation_energy_with_fermi_level_in_mid_gap_eV": 3.42, "growth_for_these_energies": {"favours_the_defect": "most", "chemical_potentials_from_elements_at_0_K_eV": {"N": -1.03, "O": -1.59}, "in_equilibrium_with": ["N₂ gas at 1000 K and 1 bar", "elemental Te", "solid TeO₂ from the Materials Project"]}, "unpaired_electrons": {"+3": 0, "+1": 0, "0": 1, "-1": 0}, "capture_of_a_carrier": {"charge_before": 0, "captures": "electron", "zero_phonon_line_eV": 2.84, "relaxation_energy_eV": 1.15, "mean_phonon_energy_meV": 55, "huang_rhys_factor": 20.9, "classical_barrier_to_nonradiative_capture_eV": 0.62, "emission_peak_if_radiative_eV": 1.69, "emission_width_at_300_K_eV": 0.67}}, "structure": {"cell": {"a": 5.518, "b": 7.471, "c": 8.914, "beta": 90.38}, "sites": [["Ba", "2a", 0.2339, 0, 0.4372], ["W", "2a", 0.2797, 0.5201, 0.2638], ["W", "2a", 0.2777, 0.6985, 0.8243], ["Te", "2a", 0.1231, 0.2588, 0.9134], ["O", "2a", 0.0117, 0.144, 0.7037], ["O", "2a", 0.0399, 0.4813, 0.8289], ["O", "2a", 0.0494, 0.3413, 0.1254], ["O", "2a", 0.2074, 0.6779, 0.0564], ["O", "2a", 0.2123, 0.7195, 0.6314], ["O", "2a", 0.2692, 0.3719, 0.416], ["O", "2a", 0.4668, 0.9047, 0.8562], ["O", "2a", 0.4826, 0.0463, 0.1712], ["O", "2a", 0.478, 0.6844, 0.3334]], "relaxed_in": "r²SCAN", "starting_structure": "a measured one from the Crystallography Open Database"}, "ground_state": {"method": "r²SCAN", "program": "our DFT code", "energy_above_hull_meV_per_atom": 8, "magnetic_order": "none"}, "notes_on_the_results": {"notes": ["Charges from +3 to −1 were calculated, in a supercell of 104 atoms whose images lie 11.6 Å apart. There, at one mean-value k-point, away from Γ, VASP relaxed 17 defect structures with PBEsol, and then, with r²SCAN, the best at each charge that the defect held. A relaxation stops, often at its first step in the second functional, once it is predicted to gain under 4 meV more in the first or 8 meV in the second, and that gain is counted. One that runs out of steps may have up to 50 meV left. The size correction (after Kumagai and Oba) uses a static permittivity of 13 to 23 by axis. Of three sites it is on the one that is lowest at a charge of −1, by 0.32 and 0.51 eV in PBEsol. Its other charges were started only there, and on another site its levels may differ. Of the nine sites that O has, only three were calculated.", "Aligned by the mean electrostatic potential, HSE06's valence-band top lies 0.60 eV below r²SCAN's, and its conduction-band bottom 0.42 eV above r²SCAN's, whose gap is 3.59 eV with the supercell's settings. These values leave out spin–orbit coupling, which narrows the ground state's gap by 0.08 eV. Unless it is said below, a deep level stays put while those edges move, so its depth changes by that edge's shift.", "At a charge of −1, it has 1 Te at 1.95 Å and 2 W at 2.00 to 2.15 Å, where O had 1 Te at 1.94 Å and 2 W at 2.11 to 2.23 Å. At a charge of 0, with one unpaired electron and 66% of the atoms' spin on one N, it has 1 Te at 2.02 Å and 2 W at 2.13 to 2.23 Å, where O had 1 Te at 1.94 Å and 2 W at 2.11 to 2.23 Å. At a charge of +3, it has 2 O at 1.40 to 1.46 Å and 1 W at 2.02 Å, where O had 1 Te at 1.94 Å and 2 W at 2.11 to 2.23 Å (of which 1 W is now 2.45 Å away and 1 Te is now 3.65 Å away), and lies 1.2 Å off the site, and one Te atom has moved 1.0 Å away from the defect's site.", "At a charge of +1 it or the atoms near it can rearrange, but the best such structure that was found misses being stable by 0.23 eV where it comes nearest: it has 1 O at 1.47 Å, 2 W at 2.10 to 2.32 Å and 1 Te at 2.11 Å, where O had 1 Te at 1.94 Å and 2 W at 2.11 to 2.23 Å, and lies 0.7 Å off the site.", "At a charge of 0 the defect can capture an electron from the conduction-band bottom, which frees 2.84 eV. The atoms then move, by 3.5 amu^½ Å in mass-weighted distance, and give 1.15 eV to phonons, so the emission peaks at 1.69 eV. Of that relaxation, 0.32 eV is the correction for the cell's size, mostly for the ions' polarisation beyond it. The motion and its forces are only those within the cell. By the forces that set off that motion, the phonons' mean energy is 55 meV, and so the Huang–Rhys factor is 21. That makes the band 0.59 eV wide at half its height in the cold, and 0.67 eV at 300 K. The two states' parabolas cross 0.62 eV up, which is the classical barrier to capture without light. Any error in HSE06's gap passes into these energies. Stiff modes rule the phonons' mean energy, so the Huang–Rhys factor is a lower bound. The electron is taken from its band's edge, though by this method it first traps itself in this crystal, by 0.67 eV, which would lower the zero-phonon line by as much. In our tests in GaN, this method's emission peaks were 0.15 to 0.9 eV too low.", "The closed shell at a charge of +1 came out unstable beside a stable open one, from whose structure it wasn't started. So a lower form or spin of it may have been missed, and its energy and levels aren't settled.", "These numbers aren't settled, and are only for information. The charges that came out stable are +3, 0 and −1. With the Fermi level at the valence-band top, the formation energy came out at 2.43 eV at a charge of +1. Counted from the valence-band top, the runs put the level (+3/0) at 1.76 eV.", "N₂ and O₂ are taken as no richer than at 1000 K and 1 bar, and all else is at 0 K. With the Fermi level less than 0.44 eV above the valence-band top its energy is below zero, so it would form until it had pushed the Fermi level back.", "The remaining notes are on the crystal's structure and ground state.", "The crystal lies 8 meV per atom above another structure of this formula, in space group Pnma."]}, "run_times": {"this_property": ["Our DFT code, HSE06 single point with band energies (26 atoms, 16 k-points, bands at 5 k-points): 3.2 min on 16 vCPUs (AMD EPYC).", "Our DFT code, r²SCAN single point with band energies (26 atoms, 48 k-points, bands at 4 k-points): 15 s on 16 vCPUs (AMD EPYC).", "Our DFT code, r²SCAN DFPT Γ-point phonons, permittivity and Born charges with their ground state (26 atoms, 24 k-points, further k-points of its own for the field's response): 88 s on 16 vCPUs (AMD EPYC).", "pydefect, finite-size charge corrections, 20 runs: 2 to 3 s each on 4 vCPUs (AMD EPYC), summing to 48 s.", "Its runs, timed or not, include those on the perfect crystal, and any on an element, but not those behind its hull of competing phases."]}}